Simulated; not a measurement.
{"formula": "Rb2AgNbS4", "space_group": "Fddd", "property": "spin–orbit splittings at the band edges", "method": {"name": "r²SCAN with spin–orbit coupling", "program": "dft", "known_error": "In our tests on 11 semiconductors with no atom heavier than tellurium, r²SCAN's split-off energies were typically 5% under the measured ones (in Carrier and Wei, arXiv:cond-mat/0403409), while its gaps are usually too narrow, and its spin splittings have had only one test against measurement (Sakano et al., arXiv:1205.3005)."}, "notes": ["The bands, and so the gap, were made self-consistent with spin–orbit coupling, with no atom moved.", "The crystal has an inversion, which with time reversal keeps every level twofold, so no band's spins are split.", "Coordinates of k are in the reciprocal axes of the conventional cell.", "The remaining notes are on the crystal's structure and ground state.", "r²SCAN+rVV10 puts Cu's and Ag's filled d levels too high, so such a compound's gap is typically 0.6 to 1.1 eV too narrow, and can close."], "structure": {"origin_choice": 2, "cell": {"a": 5.906, "b": 13.459, "c": 23.266}, "sites": [["Rb", "16g", 0.125, 0.125, 0.4443], ["Ag", "8a", 0.125, 0.125, 0.125], ["Nb", "8b", 0.125, 0.125, 0.625], ["S", "32h", 0.0917, 0.2737, 0.9322]], "relaxed_in": "r²SCAN+rVV10", "starting_structure": "a measured one from the Crystallography Open Database"}, "values": {"r²SCAN_gap_without_the_coupling_eV": 2.48, "r²SCAN_gap_with_the_coupling_eV": 2.48, "valence_top_at": "near k = (0.49, 0.01, 0.05)", "conduction_bottom_at": "near k = (0, 0, 0.67)", "valence_spin_splitting_meV": 0, "valence_spin_splitting_coefficient_α_eV_Å": 0, "conduction_spin_splitting_meV": 0, "conduction_spin_splitting_coefficient_α_eV_Å": 0}, "ground_state": {"method": "r²SCAN+rVV10", "program": "dft", "energy_above_hull_meV_per_atom": 0, "magnetic_order": "none"}, "notes_on_the_results": {"notes": ["Without the coupling, neither edge is a threefold level that lies clear of the other bands, so no split-off energy is given."]}, "run_times": {"this_property": ["r²SCAN single point, 2 runs (16 atoms): 11 s (20 k-points) and 24 s (120 k-points) on 4 vCPUs (AMD EPYC).", "r²SCAN single point with band energies (16 atoms, 20 k-points, bands at 64 k-points): 11 s on 16 vCPUs (AMD EPYC).", "r²SCAN single point with band energies (16 atoms, 20 k-points, bands at 20 k-points): 22 s on 4 vCPUs (AMD EPYC).", "r²SCAN+SOC single point with band energies (16 atoms, 20 k-points, with a search for the band edges over many further k-points): 21 s on 16 vCPUs (AMD EPYC).", "Together these used 12 vCPU-minutes."]}}